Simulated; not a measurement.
{"formula": "C2H2CaO4", "space_group": "P4_32_12", "property": "relaxed structure and formation energy", "method": {"name": "r²SCAN+rVV10", "program": "dft", "known_error": "On molecular and organic crystals with hydrogen in our tests, none with a Hubbard U, it put 14 formation energies 0.1 eV per atom below their measured enthalpies, and made volumes 5% too small, on average. Its competing phases and elements may have used any of our builds. Put on one zero, their energies agreed within 0.13 meV per atom in nine of ten, but about one magnetic run in fifty ended in another state."}, "notes": ["A learned potential took the relaxation's first steps, and DFT finished it. No distortion of lower symmetry was looked for, except any that an order of spins or orbitals brings, so the crystal may be unstable against one.", "The hull is built from a list of measured and predicted phases of these elements, in the same method. Most of those were relaxed by a learned potential and then loosely by DFT, which in a few left the potential's cell as it was.", "The formation energy leaves out zero-point energy, which matters with so much hydrogen.", "An organic compound can lie far above the hull and still keep, since its bonds change only over high barriers.", "The groups are judged by their atoms' distances, and leave out bonds to metals.", "A label such as O1 counts that element's sites, in the structure's order.", "The formation energy is relative to fcc Ca, H₂ molecules, graphite and O₂ molecules.", "Another structure of this formula may hold other molecules, as an isomer does, and then isn't a form of the same compound.", "The gap in r²SCAN+rVV10 is typically 20 to 30% too narrow, by our tests."], "values": {"formation_energy_eV_per_atom": -1.591, "energy_above_hull_meV_per_atom": 147, "cohesive_energy_eV_per_atom": 5.34, "band_gap_eV": 5.12, "gap_is_direct": false, "least_direct_gap_eV": 5.22, "density_g_per_cm3": 2.1, "volume_Å3_per_atom": 11.42, "magnetic_order": "none", "covalent_groups_of_non_metals_per_formula_unit": {"CHO2": 2}, "dimensions_of_bonding": 3, "is_polar": false, "nearest_neighbours_Å": {"H–C": 1.1, "C–O": 1.25, "Ca–O": 2.31}, "neighbours": {"Ca": "8 O (6 at 2.31 to 2.47 and 2 at 2.85 Å)", "H": "1 C at 1.10 Å", "C": "1 H at 1.10 Å and 2 O at 1.25 and 1.26 Å (O–C–O 123°)", "O1": "1 C at 1.26 Å and 2 Ca at 2.34 and 2.47 Å", "O2": "1 C at 1.25 Å and 2 Ca at 2.31 and 2.85 Å"}, "shortest_distances_of_other_pairs_Å": {"Ca–C": 3.0}, "lowest_mixture_of_other_formulas": [{"formula": "CaCO3", "space_group": "Pnma", "share_of_atoms": 0.463, "formation_energy_eV_per_atom": -2.484, "structure_is_from": "the Materials Project"}, {"formula": "CaCO3·6H2O", "space_group": "C2/c", "share_of_atoms": 0.426, "formation_energy_eV_per_atom": -1.38, "structure_is_from": "the Materials Project"}, {"formula": "C", "share_of_atoms": 0.111}], "energy_above_that_mixture_meV_per_atom": 147}, "measured": ["Measured at 100 K: a = 6.801 Å and c = 9.220 Å (Rood et al., Inorganic Chemistry, 2006; COD 4332587). The relaxed volume is 3.6% smaller. In the measured cell, the relaxed fractional coordinates put every atom but H within 0.07 Å of its measured place, and every H within 0.26 Å. A measured place of H is often rough, above all where it was found with X-rays, which hardly see H and put it too near the atom that it is bonded to.", "Measured: volume 11.85 Å³/atom (100 K, diffraction)."], "structure": {"cell": {"a": 6.793, "c": 8.912}, "sites": [["Ca", "4a", 0.211, 0.211, 0], ["H", "8b", 0.1086, 0.6733, 0.1855], ["C", "8b", 0.1806, 0.701, 0.0766], ["O", "8b", 0.0552, 0.2784, 0.245], ["O", "8b", 0.1251, 0.7843, 0.4612]], "relaxed_in": "r²SCAN+rVV10", "before_relaxation": {"source": "a measured one from the Crystallography Open Database", "space_group": "P4_32_12", "cell": {"a": 6.801, "c": 9.22}, "sites": [["Ca", "4a", 0.2134, 0.2134, 0], ["H", "8b", 0.1347, 0.6758, 0.165], ["C", "8b", 0.1871, 0.7024, 0.0715], ["O", "8b", 0.0595, 0.2782, 0.2386], ["O", "8b", 0.1231, 0.7822, 0.4626]]}}, "notes_on_the_results": {"notes": ["Through its 8 O, Ca shares edges with 4 Ca. That count leaves out C.", "Another structure of this formula, one from the Materials Project in space group Pbca, lies 4 meV per atom below the crystal, which counts as a tie, and has nearly the same volume.", "The relaxed crystal is itself among the listed phases, one from the Materials Project, and the Materials Project or the COD lists a sample in its space group.", "No moments survive from a start with parallel spins.", "The band gap is indirect, from Γ to M. The least direct gap lies at Γ."]}, "run_times": {"relaxation_and_ground_state": ["The learned potential PET-MAD, first guess at the structure, which DFT may not use (36 atoms): 27 s on 4 vCPUs (Intel Xeon).", "r²SCAN+rVV10 single point, 2 runs (36 atoms): 12 s (96 k-points) and 15 s (36 k-points, spin-polarised) on 16 vCPUs (AMD EPYC).", "r²SCAN+rVV10 relaxation (36 atoms, 36 k-points, 9 steps): 22 s on 16 vCPUs (AMD EPYC).", "r²SCAN+rVV10 single point with band energies, 2 runs (36 atoms, 36 k-points): 19 s (bands at 42 k-points) and 22 s (bands at 20 k-points) on 16 vCPUs (AMD EPYC).", "Together these used 26 vCPU-minutes."]}}